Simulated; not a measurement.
{"formula": "CeOsP2", "space_group": "R-3m", "property": "spin–orbit splittings at the band edges", "method": {"name": "r²SCAN with spin–orbit coupling", "program": "dft", "known_error": "In our tests on 11 semiconductors with no atom heavier than tellurium, r²SCAN's split-off energies were typically 5% under the measured ones (in Carrier and Wei, arXiv:cond-mat/0403409), while its gaps are usually too narrow, and its spin splittings have had only one test against measurement (Sakano et al., arXiv:1205.3005)."}, "notes": ["The bands, and so the gap, were made self-consistent with spin–orbit coupling, with no atom moved.", "The crystal has an inversion, which with time reversal keeps every level twofold, so no band's spins are split.", "Coordinates of k are in the reciprocal axes of the conventional cell.", "The remaining notes are on the crystal's structure and ground state.", "r²SCAN leaves the 4f electron of trivalent Ce at the Fermi level, which can make an insulator a metal. A partly filled 4f shell has several states in r²SCAN, and a calculation can end in one that is up to 0.1 eV per atom above the lowest."], "caution": "The crystal's structure or ground state is in some doubt; see the notes after the results.", "values": {"r²SCAN_gap_without_the_coupling_eV": 0.26, "r²SCAN_gap_with_the_coupling_eV": 0.21, "valence_top_at": "near k = (0, 0.2, 0.02)", "conduction_bottom_at": "zone-boundary point k = (0, 0, 1.5)", "valence_spin_splitting_meV": 0, "valence_spin_splitting_coefficient_α_eV_Å": 0, "conduction_spin_splitting_meV": 0, "conduction_spin_splitting_coefficient_α_eV_Å": 0}, "structure": {"cell": {"a": 3.893, "c": 16.022}, "sites": [["Ce", "3a", 0, 0, 0], ["Os", "3b", 0, 0, 0.5], ["P", "6c", 0, 0, 0.2271]], "relaxed_in": "r²SCAN", "starting_structure": "a calculated one from the Alexandria database"}, "ground_state": {"method": "r²SCAN", "program": "dft", "energy_above_hull_meV_per_atom": 74, "magnetic_order": "none"}, "notes_on_the_results": {"notes": ["Without the coupling, neither edge is a threefold level that lies clear of the other bands, so no split-off energy is given.", "The remaining notes are on the crystal's structure and ground state.", "In r²SCAN, a gap as narrow as this crystal's is often half the real one, or less."]}, "run_times": {"this_property": ["r²SCAN+SOC single point with band energies (4 atoms, 196 k-points, with a search for the band edges over many further k-points): 7 s on 4 vCPUs (AMD EPYC)."]}}